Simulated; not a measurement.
{"formula": "IrSiSe", "space_group": "P2_1/c", "property": "electric field gradients and quadrupole couplings", "method": {"name": "r²SCAN", "program": "dft", "known_error": "These runs use's own PAW data, which differ from the ground state's."}, "notes": ["The gradients are for atoms at rest. Vzz is the tensor's principal value of largest size. A coupling is the size of eQVzz/h, for the isotope's tabulated quadrupole moment Q (Stone, IAEA, INDC(NDS)-0833, 2021).", "Spin–orbit coupling is left out, which can move the gradients at and beside Ir. In our tests it moved some heavy elements' by next to nothing, and Bi's in Bi₂Se₃ by over half.", "The remaining notes are on the crystal's structure and ground state.", "The gap in r²SCAN is typically 20 to 30% too narrow, by our tests."], "caution": "Some of these results are doubtful; see the notes after them.", "structure": {"cell": {"a": 6.073, "b": 6.058, "c": 6.115, "beta": 112.23}, "sites": [["Ir", "4e", 0.2195, 0.0107, 0.2064], ["Si", "4e", 0.1518, 0.1384, 0.8237], ["Se", "4e", 0.3402, 0.6157, 0.1388]], "relaxed_in": "r²SCAN", "starting_structure": "a guess, made by putting other elements into another crystal's structure, and relaxing or resizing it with learned potentials"}, "values": {"sites": {"Ir": {"Vzz_1e21_V_per_m2": 14.5, "asymmetry": 0.22, "Vzz_axis": "at 85° to its shortest bond (to Si)", "isotope": "191Ir", "quadrupole_coupling_size_MHz": 286, "highest_NQR_line_MHz": 144}, "Si": {"Vzz_1e21_V_per_m2": -7.72, "asymmetry": 0.35}, "Se": {"Vzz_1e21_V_per_m2": 4.77, "asymmetry": 0.86}}}, "ground_state": {"method": "r²SCAN", "program": "dft", "energy_above_hull_meV_per_atom": 0, "magnetic_order": "none"}, "notes_on_the_results": {"notes": ["By Löwdin's projections in the DFT code, Ir's d orbitals hold 8.04 electrons, and dxy + dx²−y² − (dxz + dyz)/2 − dz² is +0.14, with z along the axis of Vzz. These counts move charge from anions to cations, so they compare only between sites with like neighbours, and to about 0.03 electron. A positive imbalance makes Vzz more positive, but uneven p orbitals, which aren't counted, often outweigh it.", "The gradient at Ir is less sure than the known error says.", "Where the asymmetry is near 1, Vzz's sign and axis say little."]}, "run_times": {"this_property": ["r²SCAN single point with electric field gradients (12 atoms, 180 k-points): 30 s on 4 vCPUs (Intel Xeon).", "r²SCAN single point (12 atoms, 180 k-points): 23 s on 4 vCPUs (AMD EPYC).", "Together these used 3.5 vCPU-minutes."]}}